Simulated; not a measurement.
{"formula": "Li2WO4", "space_group": "R-3", "property": "relaxed structure and ground state", "method": {"name": "r²SCAN+D3", "program": "dft", "in_general": "The crystal is relaxed with density functional theory in a plane-wave PAW code, using r²SCAN+D3, with spin. That is r²SCAN, a meta-GGA functional, with the D3(BJ) correction for dispersion forces. DFT starts from a learned potential's guess (PET-MAD or PET-OMat) where that lies near the starting structure, and from the starting structure too where the guess goes far. A few collinear magnetic orders are tried wherever a moment survives, and the relaxation keeps the starting symmetry unless such an order lowers it. All this is at 0 K, for perfectly ordered crystals, without zero-point energy, spin–orbit coupling or a Hubbard U. D3 adds an attraction between pairs of atoms, whose strength goes by their elements and their numbers of neighbours. It is used with Becke–Johnson damping and without its three-body term. D4 has one, but its pair terms differ too, since they depend on charges and have other fitted numbers. In the binding between layers, chains or molecules, that difference outweighed the triples in about half of 38 crystals that we compared. For some elements the pairs' strength can change abruptly with the number of neighbours, which put steps of up to 75 meV per atom in the energies of their measured crystals as we scaled the cells. Such steps turned up with Cr, Mn, Fe, Co, Ni, Ge, Mo, Tc, Ru, Pd, In, Sn, W, Re, Tl and Pb, though seldom with some of them."}, "notes": ["The dispersion term of r²SCAN+D3 can change abruptly with an atom's number of neighbours. As we scaled measured crystals' cells, this put steps of up to 8 meV per atom in the energies of some with W. We didn't check this crystal or its elements' references for such a step. One could make its cell and energy wrong."], "values": {"volume_Å3_per_atom": 13.25, "density_g_per_cm3": 4.68, "formation_energy_eV_per_atom": -2.424, "band_gap_eV": 5.64, "least_direct_gap_eV": 5.68, "magnetic_order": "none"}, "structure": {"cell": {"a": 14.243, "c": 9.506}, "sites": [["Li", "18f", 0.02, 0.2114, 0.4135], ["Li", "18f", 0.0253, 0.2155, 0.0848], ["W", "18f", 0.0214, 0.2164, 0.7493], ["O", "18f", 0.0006, 0.3292, 0.7475], ["O", "18f", 0.093, 0.2176, 0.9041], ["O", "18f", 0.0897, 0.2151, 0.5932], ["O", "18f", 0.0977, 0.2063, 0.2495]], "relaxed_in": "r²SCAN+D3", "starting_structure": "a measured one from the Crystallography Open Database", "before_relaxation": {"space_group": "R-3", "cell": {"a": 14.361, "c": 9.602}, "sites": [["Li", "18f", 0.014, 0.205, 0.409], ["Li", "18f", 0.027, 0.214, 0.089], ["W", "18f", 0.0204, 0.2157, 0.7493], ["O", "18f", 0.001, 0.3285, 0.7498], ["O", "18f", 0.0909, 0.2147, 0.9007], ["O", "18f", 0.097, 0.2205, 0.5972], ["O", "18f", 0.0995, 0.2112, 0.25]]}}, "measured": ["Measured at an unlisted temperature: a = 14.361 Å and c = 9.602 Å (Zachariasen and Plettinger, Acta Crystallographica 14, 229, 1961; COD 2310515). The relaxed volume is 2.6% smaller. In the measured cell, the relaxed fractional coordinates put every atom within 0.11 Å of its measured place."], "notes_on_the_results": {"notes": ["Relaxed Li₂WO₄: space group R-3, 42 atoms in the primitive cell, 13.25 Å³ per atom, 4.68 g/cm³", "Neighbours: Li1 and Li2 have 4 O at 1.91 to 1.97 Å [LiO₄ tetrahedron, angles 99 to 116°]. W has 4 O (1 at 1.77, 2 at 1.78 and 1 at 1.79 Å) [WO₄ tetrahedron]. O1, O2, O3 and O4 have 1 W at 1.77 to 1.79 Å and 2 Li at 1.91 to 1.97 Å. The shortest Li–Li distance is 3.13 Å and Li–W 3.19 Å.", "Formation energy: −2.424 eV per atom, from bcc Li (space group Im-3m), bcc W (space group Im-3m) and O₂ molecules.", "Magnetism: no moments survive from a start with parallel spins.", "Band gap (r²SCAN+D3): 5.64 eV, indirect, from Γ to a point near k = (0.04, 0.96, 0.01). The least direct gap is 5.68 eV, at a point near k = (0.02, 0.87, 0.01). Here k is in the reciprocal axes of the conventional cell."]}, "run_times": {"this_calculation": ["The learned potential PET-MAD, first guess at the structure, which DFT may not use (42 atoms): 15 s on 4 vCPUs (AMD EPYC).", "r²SCAN+D3 single point, 2 runs (42 atoms): 6 s (80 k-points) and 13 s (3×3×3 k-mesh, spin-polarised) on 16 vCPUs (AMD EPYC).", "r²SCAN+D3 relaxation (42 atoms, 3×3×3 k-mesh, 5 steps): 12 s on 16 vCPUs (AMD EPYC).", "r²SCAN+D3 single point with band energies, 3 runs (42 atoms, 3×3×3 k-mesh): from 8 s (bands at 23 k-points) to 39 s (bands at 48 k-points) on 16 vCPUs (AMD EPYC), summing to 55 s.", "s-dftd3, D3 dispersion energies at several volumes (42 atoms): 1 s on 4 vCPUs (AMD EPYC).", "Together these used 24 vCPU-minutes."]}}